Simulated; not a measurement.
{"material": "amorphous Sm₀.₉Al₀.₁O₁.₀₉N₀.₂₇ on GaAs", "family": "amorphous insulators on silicon, germanium and other cubic channels", "design": {"channel": "GaAs", "host": "Sm", "guest": "Al", "share": 0.1, "nitrogen": 0.2}, "what": "one cell of amorphous Sm₀.₉Al₀.₁O₁.₀₉N₀.₂₇", "formula": "Al4Sm37N11O45", "method": "Quenched from the melt with the learned potential PET-MAD, which also gave the vibrations, and relaxed with its cell in r²SCAN (our DFT code). The gap with vibrations is from one snapshot, so its difference from the gap at rest is noisy. A gap is at Γ. It passes over one filled level for every 20 anions, and up to as many empty ones that are spread over fewer than ten atoms. The optical permittivity is from r²SCAN in VASP.", "check_against_measurements": {"summary": "This method failed its check, against internal photoemission from one group on 12 channels and photoemission from seven groups on silicon. Between channels, a change in the insulator's conduction edge over the channel's valence edge was 0.68 eV off (root mean square), where 0.5 was allowed and predicting no change gives 0.70. A change of insulator was 0.69 eV off for electrons, against 0.64, and 0.87 for holes, against 0.92. Without silica, both were about twice as far off as predicting no change. Against internal photoemission, the conduction edges of insulators other than silica lay 0.5 eV too low on silicon, on average, and 0.5 eV too high on germanium. Barriers for holes were 0.7 eV too high on average, and Al₂O₃'s and HfO₂'s on silicon 0.9 to 2.3 eV too high. Nine of the alloy channels weren't compared, SiGe among them. The channel's gap, which the barrier for electrons subtracts, is unchecked, as are the density, the permittivity and the bonds.", "properties": {}}, "known_limit": "Where our DFT code holds a lanthanide's 4f shell in the core, it uses pslibrary's PAW files with an added f projector. That projector was set by agreement with VASP, so a repeat in VASP isn't wholly independent.", "caveats": ["The learned potential treated Sm as Y. DFT has Sm with its 4f shell in the core, so the edges leave out any 4f levels.", "By our own rule, a cell is partly crystallised if its cations' strongest Bragg peak is over half a perfect crystal's. Glassy ones have 0.15 to 0.4 of it, and some lie between.", "The hybrid's gaps of these glasses can miss those of real films by about 2 eV either way. Silica's is 9.9 eV against a measured 8.9 (Afanas'ev and Stesmans, 2000)."], "quench_ps": 13.8, "partly_crystallised": false, "density_g_cm3": 6.789, "optical_permittivity_zz": 4.471, "gap_ev": {"r2scan": 2.654, "hse06": 3.381, "dielectric_dependent_pbe0": 3.904, "dielectric_dependent_pbe0_with_vibrations": 3.815}, "cations": {"Al": {"anions_around": 4.0, "median_bond_angstrom": 1.786}, "Sm": {"anions_around": 5.676, "median_bond_angstrom": 2.357}}, "largest_force_left_ev_angstrom": 0.41, "structure_from_learned_potential": {"lattice_angstrom": [[11.412, 0.0, 0.0], [0.0, 11.412, 0.0], [0.0, 0.0, 11.412]], "sites_fractional": [["O", 0.0699, 0.1444, 0.0015], ["Sm", 0.2852, 0.6613, 0.7159], ["O", 0.6518, 0.2766, 0.4096], ["Sm", 0.6885, 0.1289, 0.8281], ["Sm", 0.7595, 0.8985, 0.609], ["O", 0.2049, 0.8633, 0.4385], ["O", 0.5489, 0.9941, 0.9013], ["Sm", 0.2565, 0.4909, 0.9476], ["O", 0.1183, 0.0609, 0.5145], ["O", 0.3914, 0.979, 0.5514], ["O", 0.6139, 0.4662, 0.1063], ["O", 0.4468, 0.3833, 0.2932], ["N", 0.6592, 0.6387, 0.37], ["O", 0.6547, 0.6031, 0.9134], ["Sm", 0.9852, 0.6292, 0.9254], ["Sm", 0.216, 0.4463, 0.2332], ["O", 0.8557, 0.0454, 0.5184], ["O", 0.2623, 0.4783, 0.6561], ["Sm", 0.1948, 0.9254, 0.6359], ["Sm", 0.1847, 0.2151, 0.4256], ["N", 0.8433, 0.0192, 0.2564], ["O", 0.0128, 0.2768, 0.4983], ["Sm", 0.84, 0.6182, 0.4539], ["Sm", 0.7149, 0.8048, 0.2702], ["Sm", 0.981, 0.0097, 0.8868], ["O", 0.1005, 0.9423, 0.2307], ["N", 0.6047, 0.7995, 0.1054], ["Sm", 0.6617, 0.456, 0.2909], ["O", 0.7328, 0.5397, 0.6336], ["O", 0.9011, 0.79, 0.5362], ["O", 0.4475, 0.7287, 0.6325], ["O", 0.3487, 0.7605, 0.1149], ["Sm", 0.7199, 0.0823, 0.3923], ["Al", 0.3233, 0.959, 0.413], ["O", 0.4069, 0.6207, 0.8755], ["Sm", 0.4654, 0.9259, 0.1467], ["Sm", 0.0881, 0.4272, 0.5818], ["O", 0.6699, 0.3136, 0.7787], ["O", 0.351, 0.504, 0.1044], ["Sm", 0.4856, 0.9085, 0.7374], ["Sm", 0.2582, 0.7432, 0.291], ["O", 0.8379, 0.2798, 0.0495], ["N", 0.3914, 0.2436, 0.5244], ["O", 0.3838, 0.1837, 0.137], ["N", 0.3511, 0.3232, 0.9119], ["Sm", 0.9967, 0.9324, 0.4026], ["Sm", 0.6468, 0.3595, 0.6012], ["O", 0.4178, 0.8694, 0.3287], ["N", 0.8125, 0.9803, 0.9805], ["O", 0.3016, 0.085, 0.3309], ["Sm", 0.944, 0.8902, 0.1291], ["Sm", 0.1944, 0.0964, 0.1452], ["Sm", 0.5096, 0.7434, 0.4529], ["O", 0.5066, 0.4715, 0.6232], ["N", 0.8939, 0.4678, 0.8476], ["Sm", 0.5044, 0.6348, 0.0503], ["O", 0.1335, 0.7416, 0.6373], ["Al", 0.863, 0.5537, 0.717], ["Sm", 0.7221, 0.4137, 0.9407], ["O", 0.5876, 0.0686, 0.2401], ["Sm", 0.4636, 0.3443, 0.0812], ["O", 0.2044, 0.4105, 0.4251], ["Sm", 0.413, 0.126, 0.9376], ["Sm", 0.3054, 0.2988, 0.7275], ["O", 0.9545, 0.5499, 0.5926], ["Sm", 0.5772, 0.6227, 0.7396], ["Sm", 0.9797, 0.141, 0.6271], ["Sm", 0.9547, 0.3209, 0.195], ["Al", 0.9899, 0.7842, 0.6676], ["Sm", 0.2443, 0.8162, 0.9616], ["Sm", 0.464, 0.2006, 0.3269], ["O", 0.5986, 0.0788, 0.6463], ["O", 0.8719, 0.7146, 0.0572], ["N", 0.0624, 0.4545, 0.0737], ["Sm", 0.3817, 0.4542, 0.4796], ["Sm", 0.737, 0.1071, 0.1045], ["O", 0.3033, 0.8572, 0.7853], ["N", 0.653, 0.8113, 0.7463], ["Sm", 0.9956, 0.3026, 0.9018], ["N", 0.8628, 0.4713, 0.2967], ["N", 0.0076, 0.9424, 0.7043], ["O", 0.3772, 0.1138, 0.7447], ["O", 0.5996, 0.217, 0.9892], ["Al", 0.4479, 0.1175, 0.6044], ["O", 0.1671, 0.6466, 0.8782], ["O", 0.9028, 0.7012, 0.7672], ["O", 0.134, 0.2591, 0.2441], ["O", 0.6606, 0.8931, 0.4415], ["Sm", 0.7174, 0.8075, 0.9397], ["O", 0.8851, 0.1655, 0.7998], ["O", 0.9049, 0.7644, 0.2976], ["Sm", 0.9601, 0.6021, 0.196], ["O", 0.3122, 0.9875, 0.0287], ["O", 0.3708, 0.627, 0.3907], ["O", 0.0624, 0.8572, 0.98], ["O", 0.1091, 0.2876, 0.732], ["O", 0.1312, 0.6105, 0.2701]]}, "structure_after_r2scan": {"lattice_angstrom": [[11.806, -0.067, 0.156], [-0.067, 11.646, -0.509], [0.156, -0.509, 11.669]], "sites_fractional": [["O", 0.0524, 0.1824, 0.9524], ["Sm", 0.2849, 0.6584, 0.7218], ["O", 0.7887, 0.239, 0.4918], ["Sm", 0.6759, 0.1166, 0.822], ["Sm", 0.7989, 0.9004, 0.6134], ["O", 0.2131, 0.85, 0.4307], ["O", 0.5399, 0.9841, 0.8784], ["Sm", 0.2441, 0.5214, 0.9744], ["O", 0.1154, 0.0638, 0.5216], ["O", 0.3967, 0.9809, 0.5462], ["O", 0.593, 0.4829, 0.0754], ["O", 0.5158, 0.3713, 0.2867], ["N", 0.683, 0.6423, 0.3282], ["O", 0.6401, 0.6332, 0.9096], ["Sm", 0.9735, 0.6449, 0.9583], ["Sm", 0.1991, 0.4065, 0.2327], ["O", 0.8808, 0.0164, 0.486], ["O", 0.2917, 0.4731, 0.6352], ["Sm", 0.1847, 0.9148, 0.6333], ["Sm", 0.1671, 0.1611, 0.3744], ["N", 0.8197, 0.0747, 0.2473], ["O", 0.0279, 0.2799, 0.4425], ["Sm", 0.7977, 0.5703, 0.4986], ["Sm", 0.7348, 0.7947, 0.2432], ["Sm", 0.9622, 0.0301, 0.8593], ["O", 0.0779, 0.0249, 0.253], ["N", 0.5935, 0.821, 0.1042], ["Sm", 0.6794, 0.4612, 0.2431], ["O", 0.7386, 0.4998, 0.7123], ["O", 0.904, 0.7372, 0.5332], ["O", 0.4443, 0.7108, 0.6256], ["O", 0.3293, 0.7697, 0.113], ["Sm", 0.7094, 0.0663, 0.4054], ["Al", 0.3384, 0.9327, 0.4148], ["O", 0.3954, 0.6257, 0.8799], ["Sm", 0.4472, 0.9337, 0.1693], ["Sm", 0.1138, 0.4372, 0.536], ["O", 0.6422, 0.2981, 0.7889], ["O", 0.3345, 0.5223, 0.1398], ["Sm", 0.4889, 0.8987, 0.7086], ["Sm", 0.2841, 0.6908, 0.2898], ["O", 0.7978, 0.3123, 0.1225], ["N", 0.4783, 0.2504, 0.5305], ["O", 0.3114, 0.2403, 0.1791], ["N", 0.317, 0.335, 0.9247], ["Sm", 0.0206, 0.9102, 0.407], ["Sm", 0.6553, 0.3303, 0.6045], ["O", 0.4274, 0.8337, 0.3356], ["N", 0.7982, 0.0185, 0.9678], ["O", 0.3256, 0.0451, 0.3285], ["Sm", 0.9307, 0.9427, 0.1326], ["Sm", 0.1578, 0.12, 0.0918], ["Sm", 0.5439, 0.7283, 0.4451], ["O", 0.6007, 0.5095, 0.5367], ["N", 0.896, 0.4665, 0.8891], ["Sm", 0.4986, 0.6514, 0.047], ["O", 0.1369, 0.7116, 0.6237], ["Al", 0.8852, 0.5204, 0.7437], ["Sm", 0.7018, 0.4456, 0.9091], ["O", 0.5688, 0.0826, 0.2556], ["Sm", 0.4452, 0.3548, 0.0864], ["O", 0.2628, 0.3418, 0.4035], ["Sm", 0.4065, 0.1225, 0.9187], ["Sm", 0.2856, 0.3031, 0.728], ["O", 0.9421, 0.4884, 0.6053], ["Sm", 0.5845, 0.627, 0.7277], ["Sm", 0.9573, 0.178, 0.5892], ["Sm", 0.8956, 0.2723, 0.3102], ["Al", 0.9943, 0.7437, 0.6588], ["Sm", 0.237, 0.8399, 0.9632], ["Sm", 0.4402, 0.2053, 0.3311], ["O", 0.5979, 0.0601, 0.6415], ["O", 0.8467, 0.7722, 0.048], ["N", 0.066, 0.5186, 0.095], ["Sm", 0.42, 0.4516, 0.4785], ["Sm", 0.7042, 0.1336, 0.1115], ["O", 0.2991, 0.866, 0.7805], ["N", 0.6606, 0.8032, 0.7191], ["Sm", 0.9678, 0.3468, 0.0256], ["N", 0.8608, 0.4686, 0.3372], ["N", 0.9995, 0.9045, 0.6906], ["O", 0.3768, 0.129, 0.7287], ["O", 0.5561, 0.2084, 0.0036], ["Al", 0.4644, 0.1161, 0.6016], ["O", 0.1555, 0.6682, 0.8911], ["O", 0.9277, 0.6687, 0.7695], ["O", 0.0633, 0.2715, 0.1961], ["O", 0.6814, 0.8779, 0.4307], ["Sm", 0.7009, 0.8336, 0.9366], ["O", 0.8412, 0.0979, 0.7274], ["O", 0.9407, 0.7965, 0.2636], ["Sm", 0.9815, 0.5998, 0.267], ["O", 0.319, 0.0107, 0.0384], ["O", 0.4056, 0.6032, 0.3809], ["O", 0.0767, 0.9443, 0.9988], ["O", 0.1122, 0.297, 0.6651], ["O", 0.1403, 0.5619, 0.3536]]}, "run_times": ["r²SCAN and HSE06 on the channel's crystal in our DFT code (8 atoms): 46 s on 16 vCPUs (Intel Xeon).", "melt, quench and vibrations of the glass with PET-MAD, 6 runs (97 atoms): 1,919 to 2,380 s each on 4 vCPUs (AMD EPYC).", "r²SCAN relaxation of the glass in our DFT code, 6 runs (97 atoms): 232 to 1,202 s each on 16 vCPUs (AMD EPYC, Intel Xeon).", "levels of the glass in our DFT code, once with HSE06 and twice with dielectric-dependent PBE0, 6 runs (97 atoms): 254 to 548 s each on 16 vCPUs (AMD EPYC, Intel Xeon).", "melt and quench of the insulator on the channel with PET-MAD, 10 runs (224 atoms): 637 to 1,278 s each on 16 vCPUs (AMD EPYC, Intel Xeon).", "r²SCAN relaxation of the stack in our DFT code, 10 runs (224 atoms): 346 to 1,030 s each on 16 vCPUs (AMD EPYC, Intel Xeon)."]}